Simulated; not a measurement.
{"formula": "Sr3UN4", "space_group": "P2/c", "property": "elastic stiffness", "method": {"name": "r²SCAN, from the stresses under strains of about 1% with the atoms relaxed, at 0 K", "program": "dft", "known_error": "In our tests of r²SCAN on semiconductors and insulators without moments, the bulk modulus was typically 6% from the measured one (167 crystals), and the shear modulus 4%, mostly too high (57)."}, "notes": ["The constants are the independent ones, in Voigt's notation, with x along a and y in the plane of a and b.", "The first three moduli are a polycrystal's, as Hill's means of Reuss's and Voigt's bounds, and they give the sound speeds and the Debye temperature. The hydrostatic bulk modulus is a single crystal's, in the limit of zero pressure. The minimum conductivity is Cahill's estimate of what vibrations alone would carry in the same solid fully disordered, at high temperature, and isn't the crystal's.", "An elastically stable crystal can still have unstable vibrations.", "The values leave out spin–orbit coupling.", "The remaining notes are on the crystal's structure and ground state.", "In our tests against measurement, r²SCAN bound U₂N₃ too strongly, by 0.12 to 0.15 eV per atom, though it had UN's formation energy right.", "The gap in r²SCAN is typically 20 to 30% too narrow, by our tests.", "With spin–orbit coupling a gap in r²SCAN is usually too narrow, so it needn't be nearer the real one than the gap without."], "structure": {"cell": {"a": 6.409, "b": 7.285, "c": 6.302, "beta": 110.48}, "sites": [["Sr", "2e", 0, 0.1211, 0.25], ["Sr", "2e", 0, 0.6276, 0.25], ["Sr", "2f", 0.5, 0.3771, 0.25], ["U", "2f", 0.5, 0.8782, 0.25], ["N", "4g", 0.277, 0.3302, 0.5495], ["N", "4g", 0.3073, 0.0939, 0.0037]], "relaxed_in": "r²SCAN", "starting_structure": "a calculated one from the Alexandria database"}, "values": {"bulk_modulus_GPa": 106, "shear_modulus_GPa": 58.1, "young_modulus_GPa": 147, "poisson_ratio": 0.27, "elastically_stable": true, "elastic_constants_GPa": {"C11": 184, "C12": 55.3, "C13": 59.3, "C22": 207, "C23": 62.4, "C33": 208, "C44": 54.6, "C55": 60.8, "C66": 48.2, "C15": 19.9, "C25": -17.8, "C35": 7.9, "C46": -14.7}, "density_g_per_cm3": 6.71, "hydrostatic_bulk_modulus_GPa": 105, "bulk_modulus_bounds_GPa": [105, 106], "shear_modulus_bounds_GPa": [55.2, 60.9], "universal_anisotropy_index": 0.52, "bulk_over_shear_modulus": 1.82, "young_moduli_along_x_y_z_GPa": [152, 170, 178], "linear_compressibilities_along_x_y_z_per_TPa": [3.7, 2.91, 2.91], "longitudinal_sound_speed_km_per_s": 5.22, "transverse_sound_speed_km_per_s": 2.94, "mean_sound_speed_km_per_s": 3.27, "debye_temperature_K": 377, "minimum_lattice_thermal_conductivity_W_per_m_K": 0.93}, "ground_state": {"method": "r²SCAN", "program": "dft", "energy_above_hull_meV_per_atom": 0, "magnetic_order": "none"}, "run_times": {"this_property": ["r²SCAN relaxation in a fixed cell for the elastic constants, 9 runs (16 atoms, 72 k-points): from 10 s (5 steps) to 25 s (6 steps) on 16 vCPUs, summing to 2.5 min."]}}